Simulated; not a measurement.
{"formula": "Ta3VO8", "space_group": "Cm", "property": "Raman spectrum", "method": {"name": "harmonic modes at Γ, from force constants by displacements in r²SCAN+U", "program": "The DFT code, with our own scripts for the modes and their symmetries", "known_error": "In our tests on 8 metals, half of 23 measured Raman lines were met within 2.1%, but three were 13 to 15% off."}, "notes": ["Only a few kinds of bond are examined in naming a mode's motion, so it may also stretch others.", "The lines' areas aren't calculated.", "The magnetic order has less symmetry than the atoms, and the modes are averaged over its domains, so any splitting that it causes is left out.", "Scattering by magnons is left out.", "The k-points can move a metal's low modes far: in our tests a denser mesh raised one by half in one metal, and made a large imaginary one real in another.", "Wavevectors q are in the reciprocal axes of the conventional cell.", "The values leave out spin–orbit coupling.", "The remaining notes are on the crystal's structure and ground state.", "r²SCAN+U can choose the wrong magnetic order, or give one to a crystal that really has none."], "caution": "Some of these results are doubtful; see the notes after them.", "structure": {"cell": {"a": 12.37, "b": 4.004, "c": 6.695, "beta": 106.72}, "sites": [["Ta", "2a", 0, 0, 0], ["Ta", "2a", 0.1054, 0, 0.5918], ["Ta", "2a", 0.3169, 0, 0.0196], ["V", "2a", 0.4146, 0, 0.6052], ["O", "2a", 0.0642, 0, 0.2916], ["O", "2a", 0.1494, 0, 0.9386], ["O", "2a", 0.2625, 0, 0.673], ["O", "2a", 0.3531, 0, 0.2974], ["O", "2a", 0.4785, 0, 0.9572], ["O", "2a", 0.586, 0, 0.5971], ["O", "2a", 0.8287, 0, 0.9802], ["O", "2a", 0.9556, 0, 0.669]], "relaxed_in": "r²SCAN+U (U = 1 eV on V)", "starting_structure": "a calculated one from the Alexandria database"}, "values": {"lines_allowed_by_symmetry": 33, "strongest_line_cm-1": null, "strongest_line_percent_of_area": null, "strongest_line_efficiency_1e-9_per_cm_per_sr": null, "total_efficiency_1e-9_per_cm_per_sr": null, "lines": [{"frequency_cm-1": 60, "symmetry": "A″", "kinetic_energy_and_motion": "Ta 97%"}, {"frequency_cm-1": 94, "symmetry": "A′", "kinetic_energy_and_motion": "Ta 86%"}, {"frequency_cm-1": 113, "symmetry": "A′", "kinetic_energy_and_motion": "Ta 75%"}, {"frequency_cm-1": 116, "symmetry": "A″", "kinetic_energy_and_motion": "Ta 89%"}, {"frequency_cm-1": 155, "symmetry": "A″", "kinetic_energy_and_motion": "V 50%, O 29%, Ta 21%"}, {"frequency_cm-1": 165, "symmetry": "A′", "kinetic_energy_and_motion": "Ta 82%, O 16%"}, {"frequency_cm-1": 201, "symmetry": "A′", "kinetic_energy_and_motion": "O 75%, Ta 17%"}, {"frequency_cm-1": 211, "symmetry": "A′", "kinetic_energy_and_motion": "O 52%, Ta 39%"}, {"frequency_cm-1": 247, "symmetry": "A″", "kinetic_energy_and_motion": "O 96%"}, {"frequency_cm-1": 252, "symmetry": "A′", "kinetic_energy_and_motion": "O 64%, Ta 33%"}, {"frequency_cm-1": 266, "symmetry": "A″", "kinetic_energy_and_motion": "O 87%"}, {"frequency_cm-1": 269, "symmetry": "A′", "kinetic_energy_and_motion": "V 47%, O 42%"}, {"frequency_cm-1": 274, "symmetry": "A″", "kinetic_energy_and_motion": "O 94%"}, {"frequency_cm-1": 285, "symmetry": "A′", "kinetic_energy_and_motion": "V 42%, O 37%, Ta 21%"}, {"frequency_cm-1": 298, "symmetry": "A″", "kinetic_energy_and_motion": "O 95%"}, {"frequency_cm-1": 315, "symmetry": "A′", "kinetic_energy_and_motion": "O 84%"}, {"frequency_cm-1": 322, "symmetry": "A′", "kinetic_energy_and_motion": "O 57%, V 26%, Ta 17%"}, {"frequency_cm-1": 342, "symmetry": "A′", "kinetic_energy_and_motion": "O 83%"}, {"frequency_cm-1": 358, "symmetry": "A′", "kinetic_energy_and_motion": "O 85%"}, {"frequency_cm-1": 389, "symmetry": "A′", "kinetic_energy_and_motion": "O 89%"}, {"frequency_cm-1": 429, "symmetry": "A′", "kinetic_energy_and_motion": "O 89%"}, {"frequency_cm-1": 441, "symmetry": "A′", "kinetic_energy_and_motion": "O 95%"}, {"frequency_cm-1": 444, "symmetry": "A″", "kinetic_energy_and_motion": "O 92%; stretches Ta–O"}, {"frequency_cm-1": 460, "symmetry": "A′", "kinetic_energy_and_motion": "O 93%; stretches Ta–O"}, {"frequency_cm-1": 474, "symmetry": "A′", "kinetic_energy_and_motion": "O 96%"}, {"frequency_cm-1": 498, "symmetry": "A′", "kinetic_energy_and_motion": "O 95%; stretches Ta–O"}, {"frequency_cm-1": 546, "symmetry": "A″", "kinetic_energy_and_motion": "O 88%; stretches Ta–O"}, {"frequency_cm-1": 586, "symmetry": "A″", "kinetic_energy_and_motion": "O 95%; stretches Ta–O"}, {"frequency_cm-1": 607, "symmetry": "A″", "kinetic_energy_and_motion": "O 97%; stretches Ta–O"}, {"frequency_cm-1": 692, "symmetry": "A′", "kinetic_energy_and_motion": "O 99%; stretches Ta–O"}, {"frequency_cm-1": 723, "symmetry": "A′", "kinetic_energy_and_motion": "O 96%; stretches Ta–O"}, {"frequency_cm-1": 806, "symmetry": "A′", "kinetic_energy_and_motion": "O 99%; stretches Ta–O"}, {"frequency_cm-1": 891, "symmetry": "A′", "kinetic_energy_and_motion": "O 95%; stretches Ta–O"}], "optical_modes_by_where_symmetry_allows_them": {"Raman and infrared": "22A′ + 11A″"}}, "ground_state": {"method": "r²SCAN+U", "program": "dft", "energy_above_hull_meV_per_atom": 95, "magnetic_order": "antiferromagnetic"}, "notes_on_the_results": {"notes": ["In r²SCAN+U the crystal has no gap, so any laser would be in resonance.", "Its harmonic spectrum, by frozen waves, has a mode of 183i cm⁻¹ at q = (1/2, 1/2, 1/2), so the crystal may distort at 0 K, and all of this is for the undistorted structure. r²SCAN can invent an imaginary mode in a magnetic metal: in our test it gave a stable ferromagnet (hcp Co) a large one, in two programs.", "The remaining notes are on the crystal's structure and ground state.", "The crystal comes out as a metal with its U, which suits insulators: a U favours moments, and an order of charges or orbitals that would open a gap can be missed."]}, "run_times": {"this_property": ["r²SCAN+U finite-difference Γ-point phonons with their ground state (24 atoms, 336 k-points, spin-polarised): 8.0 h on 16 vCPUs (Intel Xeon)."]}}